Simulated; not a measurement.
{"formula": "Mg3HgTe4", "space_group": "P-43m", "property": "point defect", "of": {"defect": "F on Te's site"}, "method": {"name": "HSE06 supercell at one k-point, with the atoms held where r²SCAN+rVV10 left them after a search in PBEsol, and corrected for its size", "program": "VASP 6.6.1, with our DFT code for the band gap and the permittivities, and pydefect 0.10.1 for the correction", "known_error": "Twenty donors' levels were 0.13 eV from measured ones on average, but the eight deeper than 0.1 eV were 0.3 off and the worst 1.2."}, "notes": ["Charges from +1 to −1 were calculated, in a supercell of 48 atoms whose images lie 11.2 Å apart. There, at one mean-value k-point, away from Γ, VASP relaxed 13 defect structures with PBEsol, and then, with r²SCAN+rVV10, the best at each charge that the defect held. A relaxation stops, often at its first step in the second functional, once it is predicted to gain under 4 meV more in the first or 8 meV in the second, and that gain is counted. One that runs out of steps may have up to 50 meV left. The size correction (after Kumagai and Oba) uses a static permittivity of 10.0.", "Only the nearest neighbours are listed, so longer bonds may be left out.", "The remaining notes are on the crystal's structure and ground state.", "The gap in r²SCAN+rVV10 is typically 20 to 30% too narrow, by our tests.", "With spin–orbit coupling a gap in r²SCAN+rVV10 is usually too narrow, so it needn't be nearer the real one than the gap without."], "structure": {"cell": {"a": 6.459}, "sites": [["Mg", "3c", 0, 0.5, 0.5], ["Hg", "1a", 0, 0, 0], ["Te", "4e", 0.2538, 0.2538, 0.2538]], "relaxed_in": "r²SCAN+rVV10", "starting_structure": "a calculated one, made by putting other elements into a structure from the Materials Project or the Crystallography Open Database and relaxing it with the learned potential PET-OMat"}, "values": {"host_band_gap_eV": 1.99, "stable_charges": [1, -1], "transition_levels": [{"charges": "+1/-1", "above_valence_band_eV": 1.49, "below_conduction_band_eV": 0.49}]}, "ground_state": {"method": "r²SCAN+rVV10", "program": "our DFT code", "energy_above_hull_meV_per_atom": 10, "magnetic_order": "none"}, "notes_on_the_results": {"notes": ["VASP then ran HSE06 on four of the defect's structures and on the perfect cell, with the atoms held. Those are the states that were stable in r²SCAN or might become so, and the hybrid hasn't tested any other charge. The valence-band top is the perfect cell's highest level, moved by r²SCAN's step from its k-point to the true top, and the gap of 2.0 eV is HSE06's by our DFT code. These values leave out spin–orbit coupling, which narrows the ground state's gap by 0.24 eV.", "As the Fermi level rises through the gap, the defect's charge goes from +1 to −1. (+1/−1) lies 1.49 eV above the valence-band top and 0.49 eV below the conduction-band bottom. It takes more than one electron at once (negative U), and there the charge 0 lies 0.47 eV higher by a hydrogen-like estimate.", "Counting from the valence-band top, the study from r²SCAN+rVV10's energies, in the same gap, has (+1/−1) at 1.28 eV.", "At a charge of +1, it has 2 Mg at 1.91 Å, where Te had 3 Mg at 2.78 Å and 1 Hg at 2.84 Å (of which 1 Mg is now 4.30 Å away and 1 Hg is now 4.36 Å away), and lies 1.1 Å off the site, and one Mg atom has moved 0.8 Å away from the defect's site. At a charge of −1, it has 2 Mg at 1.90 Å, where Te had 3 Mg at 2.78 Å and 1 Hg at 2.84 Å (of which 1 Mg is now 3.88 Å away and 1 Hg is now 3.16 Å away), and lies 1.5 Å off the site, and one Hg atom has moved 1.6 Å towards the defect's site."]}, "run_times": {"this_property": ["Our DFT code, r²SCAN single point, 2 runs (8 atoms): 6 s (128 k-points) and 9 s (32 k-points) on 4 vCPUs (AMD EPYC).", "Our DFT code, r²SCAN single point with band energies, 3 runs (8 atoms): from 5 s (32 k-points, bands at 4 k-points) to 6 s (5×5×5 k-mesh, bands at 4 k-points) on 4 vCPUs, summing to 17 s.", "Our DFT code, HSE06 single point (8 atoms, 32 k-points): 12 s on 16 vCPUs (AMD EPYC).", "Our DFT code, r²SCAN DFPT Γ-point phonons, permittivity and Born charges with their ground state (8 atoms, 54 k-points, further k-points of its own for the field's response): 3.1 min on 4 vCPUs (Intel Xeon Platinum 8488C).", "pydefect, finite-size charge corrections, 16 runs: 2 to 3 s each on 4 vCPUs (AMD EPYC), summing to 42 s.", "Its runs, timed or not, include those on the perfect crystal, and the semilocal search for the defect's structures."]}}